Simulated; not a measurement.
{"formula": "Nb2Pd4Au3", "space_group": "C2/m", "property": "Bader charges", "method": {"name": "r²SCAN, with Bader's analysis of the density", "program": "our DFT code", "known_error": "In our tests on over 100 crystals, our DFT code's and VASP's mean charges of an element differed by 0.01 e in the median, and by about 0.3 e at most, in perchlorates, where our DFT code's match a calculation with all the electrons."}, "notes": ["Sites are numbered by element in the order of the structure's list, and are given only where an element's atoms differ by 0.05 e or more.", "A Bader charge is not an oxidation state: in a salt it's usually smaller, and in an alloy it also counts how the atoms share the space.", "Our own script averages the atoms' charges, and gives any maximum of the density on a bond between two like atoms of a non-metal or metalloid to those atoms.", "Electrons between the atoms, as in an electride, count as an atom's unless the density has a maximum there.", "The values leave out spin–orbit coupling."], "structure": {"cell": {"a": 8.913, "b": 3.951, "c": 8.618, "beta": 107.64}, "sites": [["Nb", "4i", 0.3305, 0, 0.777], ["Pd", "4i", 0.0009, 0, 0.6775], ["Pd", "4i", 0.332, 0, 0.1076], ["Au", "2a", 0, 0, 0], ["Au", "4i", 0.3313, 0, 0.4404]], "relaxed_in": "r²SCAN", "starting_structure": "a calculated one from the Alexandria database"}, "values": {"mean_charges_e": {"Nb": 1.54, "Pd": -0.35, "Au": -0.56}, "charges_of_unlike_sites_e": {"Pd1": -0.3, "Pd2": -0.41, "Au1": -0.63, "Au2": -0.52}, "mean_basin_volumes_Å3": {"Nb": 12.9, "Pd": 16.0, "Au": 18.2}}, "ground_state": {"method": "r²SCAN", "program": "our DFT code", "energy_above_hull_meV_per_atom": 16, "magnetic_order": "none"}, "run_times": {"this_property": ["Our DFT code, r²SCAN single point with Bader charges (9 atoms, 640 k-points): 14 s on 16 vCPUs (AMD EPYC)."]}}